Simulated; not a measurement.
{"formula": "Co(SCN)2", "space_group": "C2/m", "property": "electric field gradients and quadrupole couplings", "method": {"name": "r²SCAN+rVV10", "program": "dft", "known_error": "In our tests on 74 crystals, none a known magnet or with a U, 83 quadrupole couplings lay typically 10% from the measured ones, but small ones can be far off, and in four salts with nearly degenerate d orbitals Fe's Mössbauer splittings were mostly 1.6 to 3 times too large."}, "notes": ["The gradients are for atoms at rest. Vzz is the tensor's principal value of largest size. A coupling is the size of eQVzz/h, for the isotope's tabulated quadrupole moment Q (Stone, IAEA, INDC(NDS)-0833, 2021).", "The gradients are those of the magnetic state, whose order, uneven filling of the orbitals or slight distortion can give a site a gradient or an asymmetry that the structure's symmetry forbids. Where it makes a site's atoms differ, the largest is given. An NQR line leaves out the hyperfine field of that order, which would split it.", "The remaining notes are on the crystal's structure and ground state.", "A real form can lie above another if it is made at high pressure or temperature. DFT can also misrank two forms, as r²SCAN puts rutile above anatase, and hcp Co above bcc.", "Without a U, the gap in r²SCAN+rVV10 of a compound with moments on an open d shell can be several times too narrow.", "r²SCAN+rVV10 can choose the wrong magnetic order, or give one to a crystal that really has none."], "caution": "Some of these results are doubtful; see the notes after them.", "values": {"sites": {"Co": {"Vzz_1e21_V_per_m2": -12.5, "asymmetry": 0.96, "Vzz_axis": "at 18° to its shortest bond (to N)", "isotope": "59Co", "quadrupole_coupling_size_MHz": 127, "highest_NQR_line_MHz": 24.5}, "C": {"Vzz_1e21_V_per_m2": -3.03, "asymmetry": 0.11}, "N": {"Vzz_1e21_V_per_m2": -3.34, "asymmetry": 0.12, "isotope": "14N", "quadrupole_coupling_size_MHz": 1.65, "highest_NQR_line_MHz": 1.29}, "S": {"Vzz_1e21_V_per_m2": 20.7, "asymmetry": 0.03, "isotope": "33S", "quadrupole_coupling_size_MHz": 34.7, "highest_NQR_line_MHz": 17.4}}}, "structure": {"cell": {"a": 10.524, "b": 3.685, "c": 6.032, "beta": 105.55}, "sites": [["Co", "2a", 0, 0, 0], ["C", "4i", 0.2373, 0, 0.7856], ["N", "4i", 0.1363, 0, 0.8309], ["S", "4i", 0.3823, 0, 0.7325]], "relaxed_in": "r²SCAN+rVV10", "starting_structure": "a measured one from the Crystallography Open Database"}, "ground_state": {"method": "r²SCAN+rVV10", "program": "dft", "energy_above_hull_meV_per_atom": 366, "magnetic_order": "antiferromagnetic"}, "notes_on_the_results": {"notes": ["By Löwdin's projections, Co's d orbitals hold 7.35 electrons, and dxy + dx²−y² − (dxz + dyz)/2 − dz² is −0.17, with z along the axis of Vzz. These counts move charge from anions to cations, so they compare only between sites with like neighbours, and to about 0.03 electron. A positive imbalance makes Vzz more positive, but uneven p orbitals, which aren't counted, often outweigh it.", "Where the asymmetry is near 1, Vzz's sign and axis say little.", "The remaining notes are on the crystal's structure and ground state.", "Started from a learned potential's guess instead, DFT relaxes the crystal into another form, with space group P-1 and 15.14 Å³ per atom, which is 9 meV per atom lower.", "Another structure of this formula, in space group C2/m too, with much the same sites but 7% smaller in volume, lies 6 meV per atom below the crystal."]}, "run_times": {"this_property": ["r²SCAN+rVV10 single point with electric field gradients (28 atoms, 120 k-points, spin-polarised): 2.1 min on 16 vCPUs (Intel Xeon).", "r²SCAN+rVV10 single point (28 atoms, 120 k-points, spin-polarised): 82 s on 16 vCPUs (AMD EPYC).", "Together these used 56 vCPU-minutes."]}}